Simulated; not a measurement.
{"formula": "K3In2Sb3", "space_group": "Cmcm", "property": "relaxed structure and formation energy", "method": {"name": "r²SCAN+rVV10", "program": "dft"}, "notes": ["A learned potential took the relaxation's first steps, and DFT finished it. No distortion of lower symmetry was looked for, except any that an order of spins or orbitals brings, so the crystal may be unstable against one.", "The values with spin–orbit coupling rest on a further run, with no atom moved. All the others leave it out.", "The hull is built from a list of measured and predicted phases of these elements, in the same method. Most of those were relaxed by a learned potential and then loosely by DFT, which in a few left the potential's cell as it was.", "A label such as K1 counts that element's sites, in the structure's order.", "The formation energy is relative to bcc K, fcc In and rhombohedral Sb."], "caution": "Some of these results are doubtful; see the notes after them.", "structure": {"cell": {"a": 4.718, "b": 14.277, "c": 16.282}, "sites": [["K", "4c", 0, 0.1609, 0.25], ["K", "8f", 0, 0.4431, 0.1109], ["In", "8f", 0, 0.2551, 0.5953], ["Sb", "4c", 0, 0.8467, 0.25], ["Sb", "8f", 0, 0.1331, 0.0491]], "relaxed_in": "r²SCAN+rVV10", "before_relaxation": {"source": "a calculated one from the Alexandria database", "space_group": "Cmcm", "cell": {"a": 4.786, "b": 14.717, "c": 16.46}, "sites": [["K", "4c", 0, 0.1661, 0.25], ["K", "8f", 0, 0.4418, 0.1127], ["In", "8f", 0, 0.2569, 0.5937], ["Sb", "4c", 0, 0.8436, 0.25], ["Sb", "8f", 0, 0.1325, 0.0484]]}}, "values": {"formation_energy_eV_per_atom": -0.503, "energy_above_hull_meV_per_atom": 21, "cohesive_energy_eV_per_atom": 2.56, "band_gap_eV": 0.25, "gap_is_direct": true, "least_direct_gap_eV": 0.25, "density_g_per_cm3": 4.31, "volume_Å3_per_atom": 34.27, "magnetic_order": "none", "formation_energy_with_spin_orbit_eV_per_atom": -0.505, "band_gap_with_spin_orbit_eV": 0.2, "least_direct_gap_with_spin_orbit_eV": 0.25, "dimensions_of_bonding": 3, "is_polar": false, "nearest_neighbours_Å": {"In–Sb": 2.91, "K–Sb": 3.3}, "neighbours": {"K1": "4 Sb (2 at 3.30 and 2 at 3.55 Å), 4 In at 3.65 Å and 8 K (4 at 4.51, 2 at 4.62 and 2 at 4.72 Å) [1 more Sb at 4.48 Å]", "K2": "6 Sb (2 at 3.55, 2 at 3.68 and 2 at 3.73 Å), 2 In at 3.69 Å and 7 K (1 at 3.96 and 6 at 4.51 to 4.72 Å) [2 more In at 4.30 to 4.32 Å]", "In": "4 Sb (1 at 2.91, 1 at 2.92 and 2 at 2.95 Å) and 4 K (2 at 3.65 and 2 at 3.69 Å)", "Sb1": "2 In at 2.91 Å (120° apart) and 6 K at 3.55 Å", "Sb2": "3 In (1 at 2.92 and 2 at 2.95 Å) and 5 K (1 at 3.30, 2 at 3.68 and 2 at 3.73 Å)"}, "shortest_distances_of_other_pairs_Å": {"In–In": 3.9}, "lowest_mixture_of_other_formulas": [{"formula": "K10In5Sb9", "space_group": "P2_1/c", "share_of_atoms": 0.6, "formation_energy_eV_per_atom": -0.536, "structure_is_from": "the Materials Project"}, {"formula": "KInSb", "space_group": "C2/m", "share_of_atoms": 0.225, "formation_energy_eV_per_atom": -0.501, "structure_is_from": "Alexandria"}, {"formula": "K2In2Sb3", "space_group": "P2_1/c", "share_of_atoms": 0.175, "formation_energy_eV_per_atom": -0.485, "structure_is_from": "the Materials Project"}], "energy_above_that_mixture_meV_per_atom": 17}, "notes_on_the_results": {"notes": ["With a gap as narrow as this crystal's, r²SCAN+rVV10 can put the wrong valley lowest, as it does in Ge.", "The crystal lies 21 meV per atom above another structure of this formula, one built by analogy with a form of K₃In₂As₃, in space group Cmce. That structure has a formation energy of −0.524 eV per atom and 36.4 Å³ per atom, and is listed with 32 atoms in its primitive cell. On its own mesh of k-points, that structure's gap is 0.8 eV in r²SCAN+rVV10 (a full calculation, which looks between those k-points, may find it up to 1 eV narrower, or closed).", "The relaxed crystal is itself among the listed phases, one from Alexandria.", "No moments survive from a start with parallel spins.", "The band gap is direct, at the zone-boundary point k = (0, 1, 0). The valence bands are as high at a point near k = (0, 0.5, 0), to within 0.01 eV. Here k is in the reciprocal axes of the conventional cell.", "Spin–orbit coupling changes the gap by at most a third, and on average narrows the direct gaps by under a third of the least one, so the bands are taken not to be inverted by it.", "In r²SCAN+rVV10, a gap as narrow as this crystal's is often half the real one, or less."], "on_the_method": {"known_error": "On compounds with a large volume per atom in our tests, it missed measured formation enthalpies by 0.06 eV per atom and volumes by 1.7% on average. Its competing phases and elements may have used any of our builds. Put on one zero, their energies agreed within 0.13 meV per atom in nine of ten, but about one magnetic run in fifty ended in another state."}}, "run_times": {"relaxation_and_ground_state": ["The learned potential PET-MAD, first guess at the structure, which DFT may not use (16 atoms): 9 s on 4 vCPUs (AMD EPYC).", "r²SCAN+rVV10 single point, 4 runs (16 atoms, 24 k-points): from 12 s to 31 s (spin-polarised) on 4 vCPUs, summing to 77 s.", "r²SCAN+rVV10 single point (16 atoms, 80 k-points): 5 s on 16 vCPUs (AMD EPYC).", "r²SCAN+rVV10 relaxation (16 atoms, 40 k-points, 7 steps): 14 s on 16 vCPUs (Intel Xeon).", "r²SCAN+rVV10 single point with band energies, 2 runs (16 atoms, 48 k-points): 9 s (bands at 63 k-points) and 9 s (bands at 15 k-points) on 16 vCPUs.", "r²SCAN+rVV10+SOC single point with band energies, 2 runs (16 atoms, 24 k-points): 11 s (bands at 9 k-points) and 12 s (with a search for the band edges over many further k-points) on 16 vCPUs (AMD EPYC).", "Together these used 22 vCPU-minutes."]}}